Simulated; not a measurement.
{"material": "I4/m Nb₅Se₄(110) on Fm-3m LuS(100)", "family": "joints between two conductors", "design": {"substrate": "LuS", "film": "Nb5Se4", "fit": 1}, "method": "One abrupt interface between two stoichiometric slabs in vacuum, at 0 K, with the film strained to the substrate. Indices are on the axes of each space group's standard setting. Each crystal was relaxed beforehand in r²SCAN+rVV10 in VASP. The learned potential PET-MAD ranked its faces and endings, and with D3 chose the arrangement, and but for magnetic metals and some other magnets set the film's thinning and inner displacements and each slab's far face, which DFT holds as they are. r²SCAN+rVV10 in our DFT code (PAW, 480 eV, dipole correction) relaxed up to 6 Å on each side of the interface, and the same atoms of each slab alone, for up to three pairs of endings. The values are those of the pair with the highest work of separation less the cost of its two cuts, which is the potential's less what the bare slabs gain in DFT.", "check_against_measurements": {"summary": "The works were compared with published values for 30 pairs. The 6 pairs of solid elements, whose values rest on estimated surface energies, were 0.27 J/m² off (root mean square), but the 24 of a metal on a carbide, nitride or boride, mostly measured as liquid drops and then raised by 28% (the median by which the solid metals' calculated surface energies exceed their liquids' measured surface tensions), were 1.3 J/m² too high on average, and their differences hardly beat predicting none (1.15 against 1.26 J/m²). The work functions of 41 faces, nearly all of elements, were 0.31 eV off, and 0.11 eV too low on average. Works between other compounds, and the distance, are unchecked. About a fifth of the library was added after this comparison: most of its magnets, ordered alloys and semimetals, every crystal of over 24 atoms, and those with Pr, Nd or a noble gas.", "properties": {"work of separation": {"bar": "missed, with an error in a change of 1.18 J/m², against a bar of 0.45 and 1.44 for predicting no change", "least_change_taken_as_resolved": "1.45 J/m²"}, "contact potential": {"bar": "missed, with an error in a change of 0.41 eV, against a bar of 0.30 and 0.82 for predicting no change", "least_change_taken_as_resolved": "0.45 eV"}}}, "known_limit": "Where our DFT code holds a lanthanide's 4f shell in the core, it uses pslibrary's PAW files with an added f projector. That projector was set by agreement with VASP, so a repeat in VASP isn't wholly independent.", "warnings": ["The 4f electrons of Lu are held in the core, as for a trivalent atom, by pslibrary's PAW files with an added f projector that was set by agreement with VASP.", "Nothing tests how far the two crystals would react in time, or whether this interface could be grown. Other faces, endings or oxygen contents can give very different values."], "substrate": {"formula": "LuS", "space_group": "Fm-3m", "lattice_lengths_A": [5.339, 5.339, 5.339], "face": "(100)", "cells_in_the_ending": 1, "outer_planes_before_relaxing": "LuS, LuS at 2.7 Å", "on_the_relaxed_bare_face": "each element's outermost atom lies at a depth of 0.0 Å for S and 0.4 Å for Lu", "bare_work_function_eV": 2.4}, "film": {"formula": "Nb5Se4", "space_group": "I4/m", "lattice_lengths_A": [9.904, 9.904, 3.444], "face": "(110)", "cells_in_the_ending": 1, "outer_planes_before_relaxing": "NbSe, Se at 0.8 Å, Nb at 1.9 Å, Nb at 2.4 Å", "on_the_relaxed_bare_face": "each element's outermost atom lies at a depth of 0.0 Å for Se and 0.8 Å for Nb", "note": "The lattice lengths are the unstrained crystal's, and the bare levels the strained film's.", "bare_work_function_eV": 3.95}, "fit": "5 cells of Nb₅Se₄(110) on 8 of LuS(100), with [1-13] along [01-3], in 114.0 Å² and 170 atoms; the film is strained by −1.9% and −3.6% in the plane and +2.2% along its normal", "values": {"work_of_separation_J_per_m2": 1.14, "shortest_distance_across_A": 2.69, "contact_potential_eV": 1.55}, "standard_errors": {}, "definitions": {"work_of_separation_J_per_m2": "The energy to part the interface into two relaxed slabs, with the film still strained.", "shortest_distance_across_A": "The shortest distance between an atom of the substrate and one of the film.", "contact_potential_eV": "The film's work function less the substrate's, on the bare faces that join."}, "search": ["the learned potential PET-MAD, with D3's dispersion, relaxed 32 placings, and has a work of separation of 1.23 J/m² for this one", "LuS ends, before relaxing and in one cell of its face, in LuS, LuS at 2.7 Å", "Nb₅Se₄ ends, before relaxing and in one cell of its face, in NbSe, Se at 0.8 Å, Nb at 1.9 Å, Nb at 2.4 Å"], "other_endings": [], "bonding": "shortest distance across 2.69 Å (Se–Lu, the film's atom first); contacts within 1.17 times their covalent radii and 0.7 Å of both atoms' shortest: Se–Lu 8.8 per nm² at 2.69–3.52 Å, Nb–S 1.8 per nm² at 2.82–2.94 Å, Nb–Lu 6.1 per nm² at 3.06–3.49 Å", "structure": {"cell_A": [[3.776, 7.551, 0.0], [-11.327, 7.551, 0.0], [0.0, 0.0, 40.32]], "symbols": "Lu S Lu S Lu S Lu S Lu S Lu S Lu S Lu S Lu S Lu S Lu S Lu S Lu S Lu S Lu S Lu S Lu S Lu S Lu S Lu S Lu S Lu S Lu S Lu S Lu S Lu S Lu S Lu S Lu S Lu S Lu S Lu S Lu S Lu S Lu S Lu S Lu S Lu S Lu S Lu S Se Nb Se Nb Nb Nb Se Nb Se Se Nb Se Nb Nb Nb Se Nb Se Se Nb Se Nb Nb Nb Se Nb Se Se Nb Se Nb Nb Nb Se Nb Se Se Nb Se Nb Nb Nb Se Nb Se Se Nb Se Nb Nb Nb Se Nb Se Se Nb Se Nb Nb Nb Se Nb Se Se Nb Se Nb Nb Nb Se Nb Se Se Nb Se Nb Nb Nb Se Nb Se Se Nb Se Nb Nb Nb Se Nb Se", "substrate_atoms": 80, "positions_from_the_learned_potential_A": [[-7.55, 7.55, 7.66], [-5.66, 9.44, 7.34], [-5.66, 9.44, 10.16], [-7.55, 7.55, 10.22], [-7.55, 7.55, 12.86], [-5.66, 9.44, 12.86], [-5.67, 9.42, 15.47], [-7.57, 7.55, 15.56], [-7.54, 7.49, 18.27], [-5.67, 9.39, 18.07], [-7.55, 11.32, 7.66], [-5.66, 13.21, 7.34], [-5.66, 13.21, 10.16], [-7.55, 11.33, 10.22], [-7.55, 11.33, 12.86], [-5.66, 13.21, 12.86], [-5.68, 13.21, 15.53], [-7.56, 11.33, 15.61], [-7.55, 11.37, 18.39], [-5.71, 13.25, 18.21], [-3.77, 3.77, 7.66], [-1.89, 5.66, 7.34], [-1.89, 5.66, 10.16], [-3.78, 3.78, 10.22], [-3.78, 3.78, 12.86], [-1.89, 5.66, 12.86], [-1.89, 5.66, 15.52], [-3.78, 3.77, 15.54], [-3.8, 3.7, 18.22], [-1.89, 5.66, 18.18], [-3.77, 7.55, 7.66], [-1.89, 9.44, 7.34], [-1.89, 9.44, 10.16], [-3.78, 7.55, 10.22], [-3.78, 7.55, 12.86], [-1.89, 9.44, 12.86], [-1.9, 9.43, 15.57], [-3.79, 7.53, 15.55], [-3.77, 7.5, 18.24], [-1.91, 9.38, 18.31], [-3.77, 11.32, 7.66], [-5.66, 5.66, 7.34], [-5.66, 5.66, 10.16], [-3.78, 11.33, 10.22], [-3.78, 11.33, 12.86], [-5.66, 5.66, 12.86], [-5.68, 5.65, 15.51], [-3.79, 11.32, 15.59], [-3.83, 11.26, 18.34], [-5.7, 5.55, 18.18], [-7.55, 15.1, 7.66], [-9.44, 9.44, 7.34], [-9.44, 9.44, 10.16], [-0.0, 0.0, 10.22], [0.0, 0.0, 12.86], [-9.44, 9.44, 12.86], [-9.44, 9.44, 15.58], [-11.31, 7.57, 15.58], [3.73, 7.57, 19.09], [-9.46, 9.45, 18.34], [0.0, 3.77, 7.66], [1.89, 5.66, 7.34], [1.89, 5.66, 10.16], [-0.0, 3.78, 10.22], [0.0, 3.78, 12.86], [1.89, 5.66, 12.86], [1.89, 5.69, 15.48], [0.02, 3.79, 15.62], [0.04, 3.87, 18.55], [1.91, 5.76, 18.08], [0.0, 7.55, 7.66], [-1.89, 1.89, 7.34], [-1.89, 1.89, 10.16], [-0.0, 7.55, 10.22], [0.0, 7.55, 12.86], [-1.89, 1.89, 12.86], [-1.87, 1.9, 15.47], [-0.0, 7.57, 15.58], [0.05, 7.61, 18.34], [-1.75, 1.94, 18.06], [-3.67, 11.5, 32.98], [-7.96, 9.35, 32.44], [-5.48, 8.7, 32.02], [-3.38, 9.75, 30.92], [-7.45, 7.72, 30.31], [-6.25, 10.21, 29.9], [-4.19, 11.24, 28.79], [-1.79, 10.56, 28.04], [-6.0, 8.44, 27.92], [-2.82, 10.05, 25.69], [-7.03, 7.93, 25.58], [-6.11, 10.28, 24.92], [-4.06, 11.29, 23.71], [-6.64, 6.24, 23.38], [-5.36, 8.74, 22.8], [-3.38, 9.91, 21.5], [-6.19, 4.83, 20.94], [-6.74, 10.01, 20.9], [-8.95, 6.96, 32.98], [1.86, 4.82, 32.44], [-6.99, 11.72, 32.02], [-4.89, 12.77, 30.92], [-8.96, 10.74, 30.31], [-7.76, 13.23, 29.9], [-9.47, 6.71, 28.79], [-7.07, 6.02, 28.04], [-7.51, 11.46, 27.92], [-8.11, 5.52, 25.69], [-8.54, 10.95, 25.58], [-7.65, 13.3, 24.91], [-9.37, 6.78, 23.76], [-8.14, 9.31, 23.31], [-6.91, 11.78, 22.85], [-4.85, 12.78, 21.65], [-7.61, 7.53, 21.24], [-8.14, 12.91, 20.87], [0.86, 2.43, 32.98], [0.35, 7.84, 32.44], [2.83, 7.19, 32.02], [-10.18, 8.24, 30.92], [0.85, 6.21, 30.31], [-1.72, 1.15, 29.9], [0.34, 2.18, 28.79], [-8.58, 9.04, 28.04], [2.31, 6.93, 27.92], [-9.62, 8.54, 25.69], [1.27, 6.42, 25.58], [-1.6, 1.21, 24.86], [0.46, 2.23, 23.68], [1.65, 4.72, 23.26], [2.9, 7.19, 22.82], [-10.14, 8.17, 21.59], [-9.32, 10.51, 20.96], [1.57, 8.41, 20.86], [-0.65, 5.45, 32.98], [-4.94, 3.31, 32.44], [-2.46, 2.66, 32.02], [-0.36, 3.71, 30.92], [-0.66, 9.23, 30.31], [-3.23, 4.17, 29.9], [-1.17, 5.2, 28.79], [1.24, 4.51, 28.04], [-2.98, 2.4, 27.92], [0.2, 4.01, 25.69], [-0.24, 9.44, 25.58], [-3.12, 4.23, 24.84], [-1.05, 5.27, 23.7], [0.17, 7.74, 23.22], [-2.42, 2.68, 22.77], [-0.41, 3.66, 21.48], [0.61, 5.97, 21.01], [-3.65, 4.0, 20.87], [-2.16, 8.48, 32.98], [-6.45, 6.33, 32.44], [-3.97, 5.68, 32.02], [-1.87, 6.73, 30.92], [-5.94, 4.7, 30.31], [-4.74, 7.19, 29.9], [-2.68, 8.22, 28.79], [-0.28, 7.53, 28.04], [-4.49, 5.42, 27.92], [-1.31, 7.03, 25.69], [-5.52, 4.91, 25.58], [-4.59, 7.27, 24.91], [-2.53, 8.32, 23.68], [-1.36, 10.8, 23.21], [-3.92, 5.8, 22.77], [-1.83, 6.77, 21.58], [-1.0, 9.15, 20.92], [-5.02, 7.17, 20.74]], "relaxed_positions_A": [[-7.55, 7.55, 7.66], [-5.66, 9.44, 7.34], [-5.66, 9.44, 10.16], [-7.55, 7.55, 10.22], [-7.55, 7.55, 12.86], [-5.66, 9.44, 12.86], [-5.65, 9.43, 15.49], [-7.54, 7.56, 15.55], [-7.48, 7.54, 18.24], [-5.63, 9.46, 18.11], [-7.55, 11.32, 7.66], [-5.66, 13.21, 7.34], [-5.66, 13.21, 10.16], [-7.55, 11.33, 10.22], [-7.55, 11.33, 12.86], [-5.66, 13.21, 12.86], [-5.65, 13.23, 15.53], [-7.53, 11.34, 15.59], [-7.5, 11.39, 18.38], [-5.67, 13.29, 18.18], [-3.77, 3.77, 7.66], [-1.89, 5.66, 7.34], [-1.89, 5.66, 10.16], [-3.78, 3.78, 10.22], [-3.78, 3.78, 12.86], [-1.89, 5.66, 12.86], [-1.86, 5.66, 15.54], [-3.76, 3.78, 15.55], [-3.79, 3.72, 18.25], [-1.87, 5.68, 18.21], [-3.77, 7.55, 7.66], [-1.89, 9.44, 7.34], [-1.89, 9.44, 10.16], [-3.78, 7.55, 10.22], [-3.78, 7.55, 12.86], [-1.89, 9.44, 12.86], [-1.87, 9.44, 15.6], [-3.76, 7.54, 15.54], [-3.78, 7.53, 18.22], [-1.88, 9.38, 18.36], [-3.77, 11.32, 7.66], [-5.66, 5.66, 7.34], [-5.66, 5.66, 10.16], [-3.78, 11.33, 10.22], [-3.78, 11.33, 12.86], [-5.66, 5.66, 12.86], [-5.67, 5.65, 15.5], [-3.76, 11.32, 15.59], [-3.76, 11.33, 18.32], [-5.64, 5.61, 18.12], [-7.55, 15.1, 7.66], [-9.44, 9.44, 7.34], [-9.44, 9.44, 10.16], [-0.0, 0.0, 10.22], [0.0, 0.0, 12.86], [-9.44, 9.44, 12.86], [-9.42, 9.47, 15.59], [-11.29, 7.58, 15.53], [3.78, 7.61, 19.22], [-9.42, 9.46, 18.33], [0.0, 3.77, 7.66], [1.89, 5.66, 7.34], [1.89, 5.66, 10.16], [-0.0, 3.78, 10.22], [0.0, 3.78, 12.86], [1.89, 5.66, 12.86], [1.9, 5.69, 15.46], [0.03, 3.8, 15.59], [0.1, 3.9, 18.34], [2.01, 5.81, 18.0], [0.0, 7.55, 7.66], [-1.89, 1.89, 7.34], [-1.89, 1.89, 10.16], [-0.0, 7.55, 10.22], [0.0, 7.55, 12.86], [-1.89, 1.89, 12.86], [-1.85, 1.91, 15.49], [0.01, 7.57, 15.6], [0.09, 7.58, 18.47], [-1.74, 1.94, 18.1], [-3.75, 11.46, 33.14], [-8.04, 9.32, 32.6], [-5.56, 8.67, 32.18], [-3.46, 9.72, 31.08], [-7.53, 7.69, 30.47], [-6.33, 10.17, 30.06], [-4.27, 11.21, 28.94], [-1.87, 10.52, 28.2], [-6.08, 8.41, 28.08], [-2.9, 10.01, 25.85], [-7.11, 7.9, 25.73], [-6.22, 10.23, 24.95], [-4.12, 11.26, 23.83], [-6.73, 6.19, 23.5], [-5.47, 8.63, 22.88], [-3.46, 9.82, 21.65], [-6.31, 4.77, 21.11], [-6.94, 9.91, 20.96], [-9.03, 6.93, 33.14], [1.78, 4.78, 32.6], [-7.07, 11.69, 32.18], [-4.97, 12.74, 31.08], [-9.04, 10.71, 30.47], [-7.84, 13.19, 30.06], [-9.55, 6.67, 28.94], [-7.15, 5.99, 28.2], [-7.59, 11.43, 28.08], [-8.19, 5.48, 25.85], [-8.62, 10.92, 25.73], [-7.69, 13.27, 25.03], [-9.43, 6.77, 23.88], [-8.23, 9.26, 23.37], [-7.08, 11.78, 22.93], [-4.99, 12.71, 21.76], [-7.65, 7.38, 21.29], [-8.12, 12.92, 20.8], [0.78, 2.4, 33.14], [0.26, 7.81, 32.6], [2.75, 7.16, 32.18], [-10.26, 8.21, 31.08], [0.77, 6.18, 30.47], [-1.8, 1.11, 30.06], [0.26, 2.14, 28.94], [-8.66, 9.01, 28.2], [2.23, 6.9, 28.08], [-9.7, 8.5, 25.85], [1.19, 6.39, 25.73], [-1.68, 1.17, 24.96], [0.4, 2.19, 23.85], [1.56, 4.69, 23.48], [2.81, 7.11, 22.95], [-10.18, 8.2, 21.69], [-9.47, 10.69, 21.0], [1.45, 8.3, 20.92], [-0.73, 5.42, 33.14], [-5.02, 3.27, 32.6], [-2.54, 2.63, 32.18], [-0.44, 3.68, 31.08], [-0.74, 9.2, 30.47], [-3.31, 4.13, 30.06], [-1.25, 5.16, 28.94], [1.15, 4.48, 28.2], [-3.06, 2.37, 28.08], [0.12, 3.97, 25.85], [-0.32, 9.41, 25.73], [-3.21, 4.18, 24.92], [-1.11, 5.25, 23.85], [0.09, 7.71, 23.35], [-2.55, 2.63, 22.89], [-0.53, 3.59, 21.72], [0.63, 5.79, 21.23], [-3.73, 3.98, 20.92], [-2.24, 8.44, 33.14], [-6.53, 6.3, 32.6], [-4.05, 5.65, 32.18], [-1.95, 6.7, 31.08], [-6.02, 4.67, 30.47], [-4.82, 7.15, 30.06], [-2.76, 8.19, 28.94], [-0.36, 7.5, 28.2], [-4.57, 5.39, 28.08], [-1.39, 6.99, 25.85], [-5.6, 4.88, 25.73], [-4.67, 7.24, 25.0], [-2.59, 8.28, 23.81], [-1.44, 10.76, 23.33], [-4.03, 5.78, 22.88], [-1.86, 6.73, 21.67], [-1.05, 9.16, 21.04], [-5.07, 7.1, 20.77]], "largest_force_eV_per_A": 0.058}, "run_times": ["structure search with the learned potential PET-MAD and D3 (170 atoms): 181 s on 16 vCPUs (Intel Xeon).", "r²SCAN+rVV10 relaxation of a slab in our DFT code, 3 runs (80 to 170 atoms): 345 to 4,457 s each on 16 vCPUs (Intel Xeon).", "r²SCAN+rVV10 single point of a slab in our DFT code (170 atoms): 1,257 s on 60 vCPUs (Intel Xeon).", "r²SCAN+rVV10 single point of a slab in our DFT code (80 atoms): 372 s on 16 vCPUs (Intel Xeon).", "r²SCAN+rVV10 relaxation of a slab in our DFT code (90 atoms): 289 s on 16 vCPUs (Intel Xeon).", "r²SCAN+rVV10 single point of a slab in our DFT code (90 atoms): 162 s on 16 vCPUs (Intel Xeon)."]}